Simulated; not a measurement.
{"formula": "V2WB6", "space_group": "P6/mmm", "property": "relaxed structure and formation energy", "method": {"name": "r²SCAN", "program": "dft", "known_error": "On alloys and other crystals with few anions or none in our tests, it missed measured formation enthalpies by 0.05 eV per atom and volumes by 1.5% on average. Its competing phases and elements may have used any of our builds. Put on one zero, their energies agreed within 0.13 meV per atom in nine of ten, but about one magnetic run in fifty ended in another state."}, "notes": ["A learned potential took the relaxation's first steps, and DFT finished it. No distortion of lower symmetry was looked for, except any that an order of spins or orbitals brings, so the crystal may be unstable against one.", "The values with spin–orbit coupling rest on a further run, with no atom moved. All the others leave it out.", "The hull is built from a list of measured and predicted phases of these elements, in the same method. Most of those were relaxed by a learned potential and then loosely by DFT, which in a few left the potential's cell as it was.", "In our tests the cohesive energies of 22 transition metals missed by 0.4 eV per atom on average, and a compound carries its elements' errors in proportion.", "The states at the Fermi level are averaged over about 0.1 eV.", "The formation energy is relative to bcc V, bcc W and α-rhombohedral B.", "Our list of phases has no other structure of this formula, so none was compared."], "structure": {"cell": {"a": 5.226, "c": 3.085}, "sites": [["V", "2c", "1/3", "2/3", 0], ["W", "1a", 0, 0, 0], ["B", "6k", 0.337, 0, 0.5]], "relaxed_in": "r²SCAN", "before_relaxation": {"source": "a calculated one from the Alexandria database", "space_group": "P6/mmm", "cell": {"a": 5.25, "c": 3.102}, "sites": [["V", "2c", "1/3", "2/3", 0], ["W", "1a", 0, 0, 0], ["B", "6k", 0.3369, 0, 0.5]]}}, "values": {"formation_energy_eV_per_atom": -0.547, "energy_above_hull_meV_per_atom": 91, "cohesive_energy_eV_per_atom": 6.6, "band_gap_eV": 0.0, "states_at_fermi_level_per_eV_per_atom": 0.38, "unenhanced_sommerfeld_coefficient_mJ_per_K2_per_mol_of_atoms": 0.9, "density_g_per_cm3": 7.98, "volume_Å3_per_atom": 8.11, "magnetic_order": "none", "formation_energy_with_spin_orbit_eV_per_atom": -0.539, "band_gap_with_spin_orbit_eV": 0.0, "states_at_fermi_level_with_spin_orbit_per_eV_per_atom": 0.38, "dimensions_of_bonding": 3, "is_polar": false, "nearest_neighbours_Å": {"B–B": 1.7, "V–B": 2.32, "W–B": 2.34}, "neighbours": {"V": "12 B at 2.32 Å, 5 V (3 at 3.02 and 2 at 3.09 Å) and 3 W at 3.02 Å", "W": "12 B at 2.34 Å, 6 V at 3.02 Å and 2 W at 3.09 Å", "B": "3 B (1 at 1.70 and 2 at 1.76 Å), 4 V at 2.32 Å and 2 W at 2.34 Å"}, "lowest_mixture_of_other_formulas": [{"formula": "VB2", "space_group": "P6/mmm", "share_of_atoms": 0.667, "formation_energy_eV_per_atom": -0.774, "structure_is_from": "the Materials Project"}, {"formula": "WB2", "space_group": "P6_3/mmc", "share_of_atoms": 0.333, "formation_energy_eV_per_atom": -0.367, "structure_is_from": "our own calculations"}], "energy_above_that_mixture_meV_per_atom": 91}, "notes_on_the_results": {"notes": ["No lower state came from starting with parallel or opposed spins."]}, "run_times": {"relaxation_and_ground_state": ["The learned potential PET-OMat, first guess at the structure, which DFT may not use (9 atoms): 10 s on 4 vCPUs (AMD EPYC).", "r²SCAN single point, 10 runs: from 4 s (9 atoms, 576 k-points, light settings) to 11 s (18 atoms, 294 k-points, spin-polarised, light settings) on 4 vCPUs, summing to 83 s.", "r²SCAN single point, 2 runs (18 atoms, 288 k-points, spin-polarised, light settings): 9 to 12 s each on 16 vCPUs.", "r²SCAN relaxation (9 atoms, 588 k-points, 6 steps): 9 s on 4 vCPUs (Intel Xeon).", "r²SCAN relaxation (9 atoms, 1,600 k-points, 4 steps): 6 s on 16 vCPUs (AMD EPYC).", "r²SCAN single point with band energies (9 atoms, 832 k-points, bands at 255 k-points): 10 s on 4 vCPUs (AMD EPYC).", "r²SCAN single point with density of states (9 atoms, 360 k-points, 2,880-point k-mesh for the density of states): 7 s on 4 vCPUs (Intel Xeon).", "r²SCAN+SOC single point with density of states (9 atoms, 360 k-points, 2,880-point k-mesh for the density of states): 9 s on 16 vCPUs (AMD EPYC).", "Together these used 18 vCPU-minutes."]}}